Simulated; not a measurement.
{"formula": "Sn", "space_group": "Fd-3m", "property": "the elastic constants, and the bulk, shear and Young's moduli", "method": {"name": "small strains, starting from the crystal as relaxed in r²SCAN", "program": "our DFT code", "run_in": "r²SCAN", "as_run": ["Our DFT code strained the relaxed crystal, in r²SCAN."], "in_general": "The cell is strained slightly along each independent direction, its atoms are relaxed, and the elastic constants are read from the stresses, in the ground state's own method and magnetic order. The moduli are Hill's means for a dense polycrystal at 0 K. They say how a perfect crystal gives at first, and nothing of when it yields or breaks. Our DFT code, VASP or ABINIT gives the forces and stresses, and our own scripts fit the constants to them. Outside our DFT code they also relax the atoms, and they correct VASP's stress for its cutoff."}, "notes": ["Our DFT code strained the relaxed crystal, in r²SCAN."], "values": {"bulk_modulus_in_GPa": 43, "shear_modulus_in_GPa": 26, "Young's_modulus_in_GPa": 64}, "structure": {"origin_choice": 2, "cell": {"a": 6.566}, "sites": [["Sn", "8a", 0.125, 0.125, 0.125]], "relaxed_in": "r²SCAN", "starting_structure": "a measured one from the Crystallography Open Database"}, "notes_on_the_results": {"notes": ["Elastic constants in GPa (atoms relaxed under strains of about 2%): C₁₁ = 66.8, C₁₂ = 31.0, C₄₄ = 32.8.", "A polycrystal, by Hill's mean: bulk modulus 42.9 GPa, shear modulus 25.7 GPa, Young's modulus 64.4 GPa, Poisson's ratio 0.25."]}, "run_times": {"this_calculation": ["Our DFT code, r²SCAN relaxation in a fixed cell for the elastic constants, 2 runs (2 atoms, 18×18×18 k-mesh, 4 steps): 28 to 41 s each on 16 vCPUs (Intel Xeon)."]}}